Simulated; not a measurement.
{"formula": "SmScO3", "space_group": "Pnma", "property": "relaxed structure and ground state", "method": {"name": "r²SCAN0", "program": "our DFT code", "in_general": "The crystal is relaxed with density functional theory in our DFT code, a plane-wave PAW code, using r²SCAN0, a hybrid of r²SCAN with a quarter of exact exchange, with spin. DFT starts from a learned potential's guess (PET-MAD or PET-OMat) where that lies near the starting structure, and from the starting structure too where the guess goes far. A few collinear magnetic orders are tried wherever a moment survives, and the relaxation keeps the starting symmetry unless such an order lowers it. All this is at 0 K, for perfectly ordered crystals, without zero-point energy, spin–orbit coupling, a Hubbard U or long-range dispersion forces. Here r²SCAN relaxes each crystal first and searches its magnetic orders. r²SCAN0 then relaxes it again on a coarser k-mesh, and its energy is corrected to the usual mesh by the change that r²SCAN shows between the two. In HSE06, where we tested it, that leaves an error of about 2 meV per atom in an insulator, and up to 20 in a metal. Where both functionals give a crystal no moments and a gap of over 0.15 eV, and r²SCAN shows that the coarser mesh displaces its structure, that is corrected in the same way.", "caveats": ["Holding 4f in the core can leave false steps in formation energy against La and Lu, which keep it in the valence. We haven't measured them in r²SCAN0. A frozen 4f shell overstates the lanthanides' contraction. In our r²SCAN tests against measured cells, insulators' volumes were typically 2% too large with Pr or Nd and 1 to 2% too small with Dy to Tm, against 0.5% too large with Y, La or Lu.", "Our PAW files hold the 4f electrons of Sm in the core, as those of a trivalent ion, so its 4f moments and levels are left out unless a method treats that shell by name."]}, "notes": ["Sm is calculated as trivalent, with its 4f electrons held in the core, so their moment and levels are left out. Its PAW file is pslibrary's, regenerated by Quantum ESPRESSO 7.5's atomic code with an added f projector that was set by agreement with VASP.", "Holding 4f in the core can leave false steps in formation energy against La and Lu, which keep it in the valence. We haven't measured them in r²SCAN0. A frozen 4f shell overstates the lanthanides' contraction. In our r²SCAN tests against measured cells, insulators' volumes were typically 2% too large with Pr or Nd and 1 to 2% too small with Dy to Tm, against 0.5% too large with Y, La or Lu."], "values": {"volume_Å3_per_atom": 12.53, "density_g_per_cm3": 6.45, "band_gap_eV": 7.43, "least_direct_gap_eV": 7.43, "magnetic_order_without_4f_moments": "none"}, "structure": {"cell": {"a": 5.749, "b": 7.935, "c": 5.495}, "sites": [["Sm", "4c", 0.0595, 0.25, 0.4827], ["Sc", "4a", 0, 0, 0], ["O", "4c", 0.4536, 0.25, 0.6162], ["O", "8d", 0.1975, 0.5611, 0.6957]], "relaxed_in": "r²SCAN0", "starting_structure": "a measured one from the Crystallography Open Database", "before_relaxation": {"space_group": "Pnma", "cell": {"a": 5.762, "b": 7.967, "c": 5.534}, "sites": [["Sm", "4c", 0.0569, 0.25, 0.4854], ["Sc", "4a", 0, 0, 0], ["O", "4c", 0.4512, 0.25, 0.6118], ["O", "8d", 0.1944, 0.5606, 0.6986]]}}, "measured": ["Measured at an unlisted temperature: a = 5.762 Å, b = 7.967 Å and c = 5.534 Å (Liferovich and Mitchell, Journal of Solid State Chemistry 177, 2188, 2004; COD 1532830). The relaxed volume is 1.3% smaller. In the measured cell, the relaxed fractional coordinates put every atom within 0.03 Å of its measured place."], "notes_on_the_results": {"notes": ["Relaxed SmScO₃: space group Pnma, 20 atoms in the primitive cell, 12.53 Å³ per atom, 6.45 g/cm³", "Neighbours: Sm has 8 O at 2.29 to 2.84 Å [1 more O at 3.35 Å]. Sc has 6 O (2 at 2.08 and 4 at 2.10 Å) [ScO₆ octahedron]. O1 has 2 Sc at 2.10 Å and 2 Sm at 2.29 and 2.38 Å. O2 has 2 Sc at 2.08 and 2.10 Å (144° apart) and 3 Sm (1 at 2.32, 1 at 2.59 and 1 at 2.84 Å). The shortest Sm–Sc distance is 3.22 Å, Sm–Sm 3.85 Å and Sc–Sc 3.97 Å.", "Formation energy: −3.914 eV per atom, from rhombohedral Sm (space group R-3m), hcp Sc (space group P6_3/mmc, ferromagnetic in the lowest state that our search found in r²SCAN0, unlike the real metal) and O₂ molecules.", "Magnetism: no moments. Sm's 4f moment is left out, since its 4f electrons are held in the core.", "r²SCAN had relaxed the crystal to 12.68 Å³ per atom.", "Band gap (r²SCAN0): 7.43 eV, direct, at Γ. On this structure r²SCAN's gap is 5.03 eV, and direct."]}, "run_times": {"this_calculation": ["Our DFT code, r²SCAN single point, 4 runs (20 atoms): from 6 s (18 k-points) to 26 s (150 k-points) on 4 vCPUs, summing to 60 s.", "Our DFT code, r²SCAN relaxation (20 atoms, 36 k-points, 5 steps): 10 s on 4 vCPUs (AMD EPYC 9R45).", "Our DFT code, r²SCAN0 relaxation (20 atoms, 18 k-points, 4 steps): 3.8 min on 16 vCPUs (AMD EPYC).", "Our DFT code, r²SCAN single point with band energies (20 atoms, 36 k-points, bands at 70 k-points): 10 s on 16 vCPUs (AMD EPYC).", "Our DFT code, r²SCAN single point with band energies (20 atoms, 36 k-points, bands at 5 k-points): 7 s on 4 vCPUs (AMD EPYC).", "Our DFT code, r²SCAN0 single point (20 atoms, 24 k-points): 25 s on 16 vCPUs (AMD EPYC).", "Together these used 76 vCPU-minutes."]}}